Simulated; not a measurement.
{"formula": "FeRh5", "space_group": "C2/m", "property": "relaxed structure and formation energy", "method": {"name": "r²SCAN", "program": "dft", "known_error": "On magnetic metals in our tests, it missed measured formation enthalpies by 0.08 eV per atom and volumes by 2% on average. Its competing phases and elements may have used any of our builds. Put on one zero, their energies agreed within 0.13 meV per atom in nine of ten, but about one magnetic run in fifty ended in another state."}, "notes": ["A learned potential took the relaxation's first steps, and DFT finished it. No distortion of lower symmetry was looked for, except any that an order of spins or orbitals brings, so the crystal may be unstable against one.", "The hull is built from a list of measured and predicted phases of these elements, in the same method. Most of those were relaxed by a learned potential and then loosely by DFT, which in a few left the potential's cell as it was.", "In our tests the cohesive energies of 22 transition metals missed by 0.4 eV per atom on average, and a compound carries its elements' errors in proportion.", "The states at the Fermi level are averaged over about 0.1 eV.", "A label such as Rh1 counts that element's sites, in the structure's order.", "The formation energy is relative to ferromagnetic bcc Fe and fcc Rh.", "r²SCAN puts the magnetic metals Cr, Fe and Co too low in energy beside many of their compounds, so one that has been made can seem unstable, most of all where that element is among its competing phases. In our tests, the formation energies of CoSb, Co₂P, Zr₂Co, HfCo₂, FeGe, FeSi and Cr₃Si lay about 0.1 to 0.2 eV per atom above measured ones, but those of Pt's alloys with Cr or Fe (CrPt₃, FePt, FePt₃ and Fe₃Pt) lay about as far below.", "r²SCAN can give a metal moments that are too large, or that the real one lacks, and can choose the wrong order."], "values": {"formation_energy_eV_per_atom": -0.061, "energy_above_hull_meV_per_atom": 22, "cohesive_energy_eV_per_atom": 5.37, "band_gap_eV": 0.0, "states_at_fermi_level_per_eV_per_atom": 1.05, "unenhanced_sommerfeld_coefficient_mJ_per_K2_per_mol_of_atoms": 2.47, "density_g_per_cm3": 11.65, "volume_Å3_per_atom": 13.55, "magnetic_order": "antiferromagnetic", "kind_of_order_is_decided_in_this_method": true, "net_moment_μB_per_formula_unit": 0.0, "dimensions_of_bonding": 3, "is_polar": false, "nearest_neighbours_Å": {"Fe–Rh": 2.62, "Rh–Rh": 2.65}, "neighbours": {"Fe": "10 Rh (4 at 2.62, 4 at 2.67 and 2 at 2.69 Å) and 2 Fe at 2.69 Å [cuboctahedron]", "Rh1": "8 Rh (4 at 2.65, 2 at 2.66 and 2 at 2.69 Å) and 4 Fe at 2.67 Å [cuboctahedron]", "Rh2": "11 Rh at 2.65 to 2.71 Å and 1 Fe at 2.69 Å [cuboctahedron]", "Rh3": "2 Fe at 2.62 Å and 10 Rh at 2.66 to 2.76 Å [cuboctahedron]"}, "lowest_mixture_of_other_formulas": [{"formula": "FeRh7", "space_group": "Fm-3m", "share_of_atoms": 0.889, "formation_energy_eV_per_atom": -0.065, "structure_is_from": "Alexandria"}, {"formula": "FeRh", "space_group": "Pm-3m", "share_of_atoms": 0.111, "formation_energy_eV_per_atom": -0.235, "structure_is_from": "the Materials Project"}], "energy_above_that_mixture_meV_per_atom": 22}, "structure": {"cell": {"a": 13.824, "b": 2.695, "c": 4.609, "beta": 108.7}, "sites": [["Fe", "2a", 0, 0, 0], ["Rh", "2d", 0, 0.5, 0.5], ["Rh", "4i", 0.1656, 0, 0.5028], ["Rh", "4i", 0.337, 0, 0.9976]], "relaxed_in": "r²SCAN", "before_relaxation": {"source": "a calculated one from the Alexandria database", "space_group": "C2/m", "cell": {"a": 13.975, "b": 2.702, "c": 4.679, "beta": 109.25}, "sites": [["Fe", "2a", 0, 0, 0], ["Rh", "2d", 0, 0.5, 0.5], ["Rh", "4i", 0.1652, 0, 0.4994], ["Rh", "4i", 0.3372, 0, 0.9998]]}}, "notes_on_the_results": {"notes": ["Another structure of this formula, one from OQMD in space group Cmmm, lies 2 meV per atom above the crystal, which counts as a tie, and has nearly the same volume."]}, "run_times": {"relaxation_and_ground_state": ["The learned potential PET-OMat, first guess at the structure, which DFT may not use (6 atoms): 10 s on 4 vCPUs (AMD EPYC).", "r²SCAN single point, 6 runs (6 atoms): from 15 s (405 k-points, light settings) to 28 s (480 k-points, spin-polarised, light settings) on 4 vCPUs (Intel Xeon), summing to 2.2 min.", "r²SCAN single point, 8 runs (spin-polarised): from 5 s (12 atoms, 200 k-points, light settings) to 35 s (12 atoms, 240 k-points, light settings) on 16 vCPUs, summing to 2.1 min.", "r²SCAN relaxation, 4 runs (spin-polarised): from 11 s (6 atoms, 480 k-points, 5 steps) to 38 s (12 atoms, 540 k-points, 4 steps) on 16 vCPUs, summing to 1.8 min.", "r²SCAN single point with band energies (12 atoms, 540 k-points, bands at 314 k-points, spin-polarised): 90 s on 16 vCPUs (Intel Xeon).", "Together these used 96 vCPU-minutes."]}}